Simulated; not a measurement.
{"formula": "KAgCoCl5", "space_group": "C2/c", "property": "refractive index and optical absorption", "method": {"name": "r²SCAN+U+rVV10 by independent particles, moved to HSE06's gap, without excitons, local fields, phonons or spin–orbit coupling", "program": "dft", "known_error": "We have no test on magnets, and in our tests on 54 other crystals with direct gaps over 1.2 eV, it missed the refractive index measured below the gap by 3% on average."}, "notes": ["HSE06 can hold up moments and open a false gap in a compound that is really a metal, as many with one d electron or a mixed valence are.", "The onsets share the error of HSE06's gap. In our tests on 44 magnetic insulators of 3d metals, HSE06 missed the measured gap, mostly an edge of absorption, by 0.7 eV on average, and was usually too wide.", "The remaining notes are on the crystal's structure and ground state.", "A non-collinear magnetic order, of which none was calculated, may be lower.", "In our tests on five chlorides and bromides, the gap in r²SCAN with a U was up to 1.5 eV too narrow.", "r²SCAN+U+rVV10 can choose the wrong magnetic order, or give one to a crystal that really has none."], "caution": "Some of these results are doubtful; see the notes after them.", "values": {"refractive_index_at_long_wavelengths": 2.45, "electronic_permittivity": 5.99, "refractive_index_at_589_nm": 1.73, "refractive_index_at_589_nm_by_polarisation": {"at 13° from c": 1.32, "at 34° from a": 1.96, "along b": 2.02}, "birefringence_at_long_wavelengths": 1.384, "birefringence_at_589_nm": 0.701, "abbe_number": null, "onset_of_direct_absorption_at_1_per_μm_eV": 1.24, "onset_above_band_gap_eV": 0.01, "onset_of_direct_absorption_at_10_per_μm_eV": 1.24, "direct_absorption_at_589_nm_per_μm": 13, "efficiency_of_an_ideal_solar_cell_0.5_μm_thick_by_direct_absorption_percent": 32.8}, "structure": {"cell": {"a": 8.836, "b": 11.266, "c": 8.869, "beta": 110.76}, "sites": [["K", "4e", 0, 0.3607, 0.25], ["Ag", "4a", 0, 0, 0], ["Co", "4e", 0, 0.6966, 0.25], ["Cl", "4e", 0, 0.0802, 0.25], ["Cl", "8f", 0.1301, 0.194, 0.6156], ["Cl", "8f", 0.1718, 0.4149, 0.949]], "relaxed_in": "r²SCAN+U+rVV10 (U = 2.3 eV on Co)", "starting_structure": "a calculated one from the Alexandria database"}, "ground_state": {"method": "r²SCAN+U+rVV10", "program": "dft", "energy_above_hull_meV_per_atom": 50, "magnetic_order": "antiferromagnetic", "kind_of_order_is_decided_in_this_method": false}, "notes_on_the_results": {"notes": ["Every transition is moved up by 0.89 eV, which makes the least direct gap 1.24 eV, as in HSE06. That is also its band gap.", "The transition across r²SCAN+U+rVV10's least direct gap is weak: its Kane energy 2|p|²/m is 0.33 eV, as a mean over polarisations. That is summed over the 2 transitions within about 0.03 eV of the lowest. No transition at that point up to 3.0 eV higher has a mean Kane energy of 1 eV. But absorption is strong just above that gap, so the transition across the least direct gap doesn't describe the edge.", "The polarisations' onsets lie close together: their spread, from where one reaches 1 per μm to where all do, is 0.03 eV.", "Up to 8 eV, the mean ε₂, smoothed by 0.1 eV, has peaks of 13 at 1.3 eV, 2.7 at 3.1 eV, 1.1 at 4.4 eV and 0.75 at 5.4 eV.", "Light of 589 nm lies above the direct gap, so the index there is the real part of a complex one, which we haven't tested and which can change fast with the wavelength. The mean index rises by 0.1827 from 656 to 486 nm, for an Abbe number of 4.0, which doesn't count, since the crystal absorbs at or near those wavelengths.", "Sunlight (AM1.5G) offers 38.2 mA/cm² above the band gap of 1.24 eV, of which a film 500 nm thick on a mirror, with no reflection at its front, absorbs 37.9. With only the radiative loss of a perfect absorber with that gap, a film's efficiency would be 32.8%. That is as uncertain as the absorption near the edge.", "The shift exceeds the gap that it corrects, so the strength of the absorption near the edge is uncertain. Where that absorption is strong, the index is uncertain too, even at long wavelengths. In a magnet one shift for all transitions is crude, and those within an ion's own shell, which colour many such crystals, are missing.", "The remaining notes are on the crystal's structure and ground state.", "The magnetic order is undecided, since the lowest states are too close to rank with confidence."]}, "run_times": {"this_property": ["HSE06 single point with band energies (32 atoms, 8 k-points, bands at 5 k-points, spin-polarised): 2.4 min on 32 vCPUs (Intel Xeon).", "r²SCAN+U+rVV10 single point with independent-particle optics (32 atoms, 120 k-points, 60-point k-mesh for the optics, 329 bands, k·p interpolation between the k-points, spin-polarised): 9.2 min on 16 vCPUs (Intel Xeon).", "r²SCAN+U+rVV10 single point with independent-particle optics (32 atoms, 120 k-points, 1 k-point for the optics, 60 empty bands, spin-polarised): 17 min on 16 vCPUs (Intel Xeon).", "Together these used 8.3 vCPU-hours."]}}